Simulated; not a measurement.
{"formula": "Mn15Si26", "space_group": "Fddd", "property": "a calculation that gave no result", "of": "the band gap in LAK, TASK, mTASK or HLE17, semilocal stand-ins for a hybrid", "method": {"name": "a meta-GGA made for gaps, starting from the crystal as relaxed in r²SCAN", "program": "VASP 6.6.1", "settings": {"functional": "HLE17"}, "in_general": "Each meta-GGA is self-consistent on the ground state's structure and magnetic order, without spin–orbit coupling. Against measured gaps, our mean signed errors for s–p semiconductors and for insulators over 4.5 eV were: TASK +0.1 and −0.5 eV, mTASK +0.4 and +0.5, LAK −0.2 and −2.4, HLE17 −0.3 and −1.7, and r²SCAN −0.6 and −2.5. All were low for oxides with empty d shells, and TASK averaged −0.7 in oxides and fluorides. VASP gives the levels, and our own scripts find the band edges. Any check in GPAW calls Libxc through a wrapper of our own for LAK and HLE17, and makes some of its PAW files afresh."}, "notes": ["Its times may leave out other runs that it had begun."], "structure": {"origin_choice": 2, "cell": {"a": 7.686, "b": 7.747, "c": 64.468}, "sites": [["Mn", "8a", 0.125, 0.125, 0.125], ["Mn", "16g", 0.125, 0.125, 0.058], ["Mn", "16g", 0.125, 0.125, 0.2578], ["Mn", "16g", 0.125, 0.125, 0.3252], ["Mn", "16g", 0.125, 0.125, 0.3899], ["Mn", "16g", 0.125, 0.125, 0.4595], ["Mn", "16g", 0.125, 0.125, 0.5236], ["Mn", "16g", 0.125, 0.125, 0.5927], ["Si", "16f", 0.125, 0.4634, 0.125], ["Si", "32h", 0.042, 0.3704, 0.0089], ["Si", "32h", 0.0473, 0.3605, 0.2771], ["Si", "32h", 0.0581, 0.3469, 0.546], ["Si", "32h", 0.0768, 0.3273, 0.8166], ["Si", "32h", 0.0973, 0.3048, 0.0876], ["Si", "32h", 0.114, 0.2926, 0.3564]], "relaxed_in": "r²SCAN", "starting_structure": "a measured one from the Crystallography Open Database"}, "notes_on_the_results": {"notes": ["It was stopped before it finished."]}, "run_times": {"this_calculation": ["VASP, HLE17 ground state and band-edge search, including its r²SCAN start, unfinished (82 atoms, 35 k-points, spin-polarised): 13 h on 60 vCPUs (AMD EPYC)."]}}